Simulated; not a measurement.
{"formula": "LaZnAsSe", "space_group": "R-3m", "property": "band gap", "method": {"name": "HSE06, without phonons or spin–orbit coupling, but for the values that name the coupling", "program": "dft", "known_error": "In our tests on 27 semiconductors to which it gave under 1 eV, HSE06 missed the measured gap by 0.2 eV on average."}, "notes": ["In our tests on 16 gaps under 4 eV, HSE06 with the coupling was 0.2 eV narrower than measured on average, and it can be 1 eV narrower in an ionic crystal.", "Coordinates of k are in the reciprocal axes of the conventional cell."], "structure": {"cell": {"a": 4.312, "c": 39.488}, "sites": [["La", "6c", 0, 0, 0.093], ["Zn", "6c", 0, 0, 0.3096], ["As", "6c", 0, 0, 0.3745], ["Se", "6c", 0, 0, 0.2048]], "relaxed_in": "r²SCAN+rVV10", "starting_structure": "a calculated one from the Alexandria database"}, "values": {"band_gap_eV": 0.89, "gap_type": "direct", "valence_top_at": "Γ", "conduction_bottom_at": "Γ", "least_direct_gap_eV": 0.89, "band_gap_with_spin_orbit_eV": 0.82}, "ground_state": {"method": "r²SCAN+rVV10", "program": "dft", "energy_above_hull_meV_per_atom": 128, "band_gap_eV": 0.48, "magnetic_order": "none"}, "notes_on_the_results": {"notes": ["The conduction bands are as low at the zone-boundary point k = (0, 0, 1.5), to within 0.01 eV.", "The gap with spin–orbit coupling is HSE06's, less the 0.07 eV that the coupling takes from the gap in r²SCAN on this structure."]}, "run_times": {"this_property": ["HSE06 single point with band energies (8 atoms, 100 k-points, bands at 2 k-points): 32 s on 16 vCPUs (AMD EPYC).", "r²SCAN single point, 2 runs (8 atoms): 6 s (64 k-points) and 11 s (196 k-points) on 4 vCPUs (AMD EPYC).", "r²SCAN single point with band energies, 3 runs (8 atoms, 98 k-points): from 10 s (bands at 13 k-points) to 19 s (bands at 88 k-points) on 4 vCPUs (AMD EPYC), summing to 39 s.", "r²SCAN+SOC single point with band energies (8 atoms, 100 k-points, with a search for the band edges over many further k-points): 15 s on 16 vCPUs (AMD EPYC).", "Together these used 16 vCPU-minutes.", "Of these, the runs added for a study of the band edges with spin–orbit coupling (methods run: r²SCAN, r²SCAN+SOC) used 7.7 vCPU-minutes.", "A calculation may also rest on runs that weren't added for it."]}}